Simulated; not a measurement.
{"formula": "Ca2MgTeO6", "space_group": "P2_1/c", "property": "Bader charges", "method": {"name": "r²SCAN, with Bader's analysis of the density", "program": "our DFT code", "known_error": "In our tests on over 100 crystals, our DFT code's and VASP's mean charges of an element differed by 0.01 e in the median, and by about 0.3 e at most, in perchlorates, where our DFT code's match a calculation with all the electrons."}, "notes": ["A Bader charge is not an oxidation state: in a salt it's usually smaller, and in an alloy it also counts how the atoms share the space.", "Our own script averages the atoms' charges, and gives any maximum of the density on a bond between two like atoms of a non-metal or metalloid to those atoms.", "The values leave out spin–orbit coupling.", "The remaining notes are on the crystal's structure and ground state.", "The gap in r²SCAN is typically 20 to 30% too narrow, by our tests."], "values": {"mean_charges_e": {"Ca": 1.61, "Mg": 1.77, "Te": 3.45, "O": -1.41}, "mean_basin_volumes_Å3": {"Ca": 11.5, "Mg": 4.6, "Te": 8.2, "O": 13.5}}, "structure": {"cell": {"a": 5.431, "b": 5.558, "c": 9.436, "beta": 124.98}, "sites": [["Ca", "4e", 0.2371, 0.0487, 0.7487], ["Mg", "2a", 0, 0, 0], ["Te", "2d", 0.5, 0, 0.5], ["O", "4e", 0.171, 0.1962, 0.4562], ["O", "4e", 0.259, 0.7169, 0.4514], ["O", "4e", 0.3485, 0.0285, 0.26]], "relaxed_in": "r²SCAN", "starting_structure": "a calculated one from the Alexandria database"}, "ground_state": {"method": "r²SCAN", "program": "our DFT code", "energy_above_hull_meV_per_atom": 0, "magnetic_order": "none"}, "run_times": {"this_property": ["Our DFT code, r²SCAN single point with Bader charges (20 atoms, 168 k-points): 11 s on 16 vCPUs (AMD EPYC)."]}}